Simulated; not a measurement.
{"formula": "Tl2Mn3F8", "space_group": "C2/m", "property": "refractive index and optical absorption", "method": {"name": "r²SCAN+U by independent particles, moved to HSE06's gap, without excitons, local fields, phonons or spin–orbit coupling", "program": "dft", "known_error": "We have no test on magnets, and in our tests on 54 other crystals with direct gaps over 1.2 eV, it missed the refractive index measured below the gap by 3% on average."}, "notes": ["In a magnet one shift for all transitions is crude, and those within an ion's own shell, which colour many such crystals, are missing. If p, d or f levels of Tl form a band edge, spin–orbit coupling mixes them, which can brighten a weak or forbidden transition, though not one that parity forbids, and can shrink the spread between polarisations.", "Spin–orbit coupling, which is left out, narrows the band gap by an estimated 0.11 eV, and may move the onsets by as much.", "The onsets share the error of HSE06's gap. In our tests on 44 magnetic insulators of 3d metals, HSE06 missed the measured gap, mostly an edge of absorption, by 0.7 eV on average, and was usually too wide.", "Coordinates of k are in the reciprocal axes of the conventional cell.", "The remaining notes are on the crystal's structure and ground state.", "In our tests on five chlorides and bromides, the gap in r²SCAN with a U was up to 1.5 eV too narrow. We have tested no fluoride, whose gap may be several eV too narrow.", "With spin–orbit coupling a gap in r²SCAN+U is usually too narrow, so it needn't be nearer the real one than the gap without.", "r²SCAN+U can choose the wrong magnetic order, or give one to a crystal that really has none."], "caution": "The crystal's structure or ground state is in some doubt; see the notes after the results.", "structure": {"cell": {"a": 13.099, "b": 6.594, "c": 5.639, "beta": 109.36}, "sites": [["Tl", "4i", 0.2855, 0, 0.8342], ["Mn", "2a", 0, 0, 0], ["Mn", "4h", 0, 0.2573, 0.5], ["F", "4i", 0.0853, 0, 0.4006], ["F", "4i", 0.4023, 0, 0.537], ["F", "8j", 0.0886, 0.2224, 0.884]], "relaxed_in": "r²SCAN+U (U = 1.7 eV on Mn)", "starting_structure": "a calculated one from the Alexandria database"}, "values": {"refractive_index_at_long_wavelengths": 1.62, "electronic_permittivity": 2.62, "refractive_index_at_589_nm": 1.64, "refractive_index_at_589_nm_by_polarisation": {"nearly perpendicular to the bc plane": 1.64, "at 6° from c": 1.64, "along b": 1.65}, "birefringence_at_long_wavelengths": 0.013, "birefringence_at_589_nm": 0.016, "abbe_number": 35, "onset_of_direct_absorption_at_1_per_μm_eV": 4.63, "onset_above_band_gap_eV": 0.38, "onset_of_direct_absorption_at_10_per_μm_eV": 6.13, "direct_absorption_at_589_nm_per_μm": 0, "efficiency_of_an_ideal_solar_cell_0.5_μm_thick_by_direct_absorption_percent": 0.0}, "ground_state": {"method": "r²SCAN+U", "program": "dft", "energy_above_hull_meV_per_atom": 56, "magnetic_order": "ferromagnetic", "kind_of_order_is_decided_in_this_method": false}, "notes_on_the_results": {"notes": ["Every transition is moved up by 1.08 eV, which makes the least direct gap 4.38 eV, as in HSE06. The band gap in HSE06 is 4.24 eV, and without phonons nothing is absorbed between the two.", "The transition across r²SCAN+U's least direct gap, at the zone-boundary point k = (1, 0, 0), is forbidden or nearly so: its Kane energy 2|p|²/m is under 0.01 eV. The first transition at that point whose mean Kane energy is 1 eV or more lies 1.76 eV higher.", "Some polarisation reaches 1 per μm at 4.48 eV, and at 4.67 eV all of them do, a spread of 0.18 eV. The first polarisation lies at 14° from a and the last along b, 90° apart. In between, the strongest absorption falls back to 1.5 per μm, at 4.62 eV.", "Up to 11 eV, the mean ε₂, smoothed by 0.1 eV, has peaks of 0.63 at 5.2 eV, 2.3 at 6.7 eV, 2.5 at 8.7 eV and 2.3 at 10.0 eV.", "The remaining notes are on the crystal's structure and ground state.", "The magnetic order is undecided, since the lowest states are too close to rank with confidence.", "The gap depends on the order: in r²SCAN+U and on the same k-points, another state, with opposed spins and no net moment, has a gap that is 0.13 eV wider."]}, "run_times": {"this_property": ["HSE06 single point with band energies (13 atoms, 30 k-points, bands at 6 k-points, spin-polarised): 34 s on 16 vCPUs (AMD EPYC).", "r²SCAN+U single point with independent-particle optics (13 atoms, 192 k-points, 62 empty bands, k·p interpolation between the k-points, spin-polarised): 27 min on 4 vCPUs (Intel Xeon 6975P-C).", "r²SCAN+U single point with independent-particle optics (13 atoms, 192 k-points, 1 k-point for the optics, 38 empty bands, spin-polarised): 21 s on 16 vCPUs (AMD EPYC).", "Together these used 2.0 vCPU-hours."]}}